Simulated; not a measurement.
{"formula": "MnFeRhSi", "space_group": "F-43m", "property": "magnetocrystalline anisotropy and orbital moments", "method": {"name": "r²SCAN with spin–orbit coupling, in the projected form, by second variation, summed by tetrahedra", "program": "dft", "known_error": "On 20 ferromagnetic metals in our tests, given their measured structures and orders, it had the measured easy direction for 16 and the anisotropy constant within a factor of two for 10, but another order can reverse its sign. r²SCAN has no unique form for spins that can tilt. On 60 random magnets with small cells, in the DFT code but with smearing, older PAW data and coarser k-meshes, the spin–orbit part in its multicollinear form, which we trust less, differed from the projected form's by a median of 21%, and had the other sign for 6. In the projected form, second variation came within 10% of self-consistent runs for 56 of the 58 of those that had both."}, "notes": ["The anisotropy is for 0 K, and includes the dipolar energy. We haven't tested the orbital moments against measurements.", "The remaining notes are on the crystal's structure and ground state.", "r²SCAN puts the magnetic metals Cr, Fe and Co too low in energy beside many of their compounds, so one that has been made can seem unstable, most of all where that element is among its competing phases.", "r²SCAN can give a metal moments that are too large, or that the real one lacks, and can choose the wrong order."], "caution": "Some of these results are doubtful; see the notes after them.", "structure": {"cell": {"a": 5.8}, "sites": [["Mn", "4a", 0, 0, 0], ["Fe", "4c", 0.25, 0.25, 0.25], ["Rh", "4d", 0.75, 0.75, 0.75], ["Si", "4b", 0.5, 0.5, 0.5]], "relaxed_in": "r²SCAN", "starting_structure": "a calculated one from the Open Quantum Materials Database"}, "values": {"anisotropy_constant_MJ_per_m3": -0.69, "anisotropy_energy_meV_per_magnetic_atom": -0.11, "easy_plane_at_right_angles_to": "[1 −1 1]", "direction_is_clear_of_the_k_point_error": true, "orbital_moments_μB": {"spins along [1 −1 1]": {"Mn": 0.019, "Fe": 0.011}, "spins along [110]": {"Mn": 0.021, "Fe": 0.016}}}, "ground_state": {"method": "r²SCAN", "program": "dft", "energy_above_hull_meV_per_atom": 120, "magnetic_order": "antiferromagnetic"}, "notes_on_the_results": {"notes": ["In the calculated order, spins are opposed in 1/8 of the Fe–Mn pairs at 2.51 Å. The real crystal's pattern can be another.", "Spin–orbit coupling is added to the collinear state by second variation. In r²SCAN the spin moments within atomic spheres are Mn ±3.37 and ±3.34; Fe ±1.69 and ±1.37; Rh ±0.28 and ±0.15; Si ±0.07 and ±0.03 μB. The magnetic atoms are taken to be those of Mn and Fe.", "The spins lie in the plane at right angles to [1 −1 1]. Along [1 −1 1] they cost 0.105 meV per magnetic atom more, so K = −0.69 MJ/m³, to within about 0.02 from the k-points and how they are summed. The order has less symmetry than the crystal, and this is for the domain whose spins are reversed by the shortest step along [1 −1 2] and kept by that along [121].", "In meV per magnetic atom, the energy along [110] less that along [1 −1 1] is made of −0.007 from spin–orbit coupling in second variation with smearing, −0.001 from removing the smearing and −0.096 from the dipolar fields between the atoms (without a sample's shape). Half the change in each element's spin–orbit energy is Mn +0.021, Fe +0.079, Rh −0.104, Si −0.002. That splits what two elements cause together equally between them, and would add up to the first part if second order were exact.", "Orbital moments are means over a site's atoms, projected on orthogonalised (Löwdin) atomic orbitals, in second variation, and positive where parallel to the atom's spin.", "The elements' parts nearly cancel, so second variation may be far off a self-consistent result.", "The dipolar part is summed over the spin density of the run without spin–orbit coupling. It leaves out each atom's field on itself, taking an atom to be all the points that lie nearest to it. With touching spheres as the atoms, it would be −0.097 meV per magnetic atom, in place of −0.096.", "In its projected form, r²SCAN sees the spin density only along the direction that is being tested, so a tilt of the spins away from that direction has no exchange field.", "The finest k-mesh has 2,048 points. The directions' energies are summed on it by tetrahedra, which have no smearing but converge more slowly with the k-mesh. The density, the spin and orbital moments and the elements' shares have a Gaussian smearing of 0.1 eV. The PAW data and the cutoff, of 561 eV, are the defaults of the DFT code.", "The remaining notes are on the crystal's structure and ground state.", "In its magnetic order, a distortion strains the crystal by up to 0.8% and shifts atoms by up to 0.09 Å, which is averaged out in the structure that is given."]}, "run_times": {"this_property": ["r²SCAN single point (16 atoms, 256 k-points, spin-polarised): 80 s on 4 vCPUs (Intel Xeon).", "NumPy and SciPy, dipolar sum over the spin density: 14 s on 4 vCPUs (Intel Xeon).", "r²SCAN single point with force-theorem magnetic anisotropy, continued from the converged state, 2 runs (16 atoms, 256 k-points, spin-polarised): 2.8 min and 12 min (2,048-point k-mesh for the non-self-consistent bands) on 4 vCPUs (Intel Xeon).", "Together these used 66 vCPU-minutes."]}}